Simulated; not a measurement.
{"formula": "Y2Ni4AuGe3", "space_group": "P-4m2", "property": "plasma frequency and Fermi velocity", "method": {"name": "r²SCAN", "program": "The DFT code and BoltzTraP2 26.3.1", "known_error": "In our tests on 28 metals, its plasma frequencies missed the measured ones by 13% in the median and were mostly too high, most of all in the magnets Fe and FeSn, at 1.7 and 2.6 times the measured."}, "notes": ["BoltzTraP2 interpolated the bands from 780 irreducible k-points. The sums over the Fermi surface are at 300 K, without spin–orbit coupling. The plasma frequency is Drude's, unscreened. All electrons are taken to have one mean free path λ, which isn't calculated. Correlations that make electrons heavier are left out."], "values": {"plasma_frequency_eV": 4.49, "rms_fermi_velocity_1e5_m_per_s": 4.36, "resistivity_times_mean_free_path_1e-16_ohm_m2": 11.1, "lowest_plasma_frequency_eV": 3.7, "highest_plasma_frequency_eV": 4.84, "resistivity_times_mean_free_path_along_best_axis_1e-16_ohm_m2": 9.34, "resistivity_times_mean_free_path_along_worst_axis_1e-16_ohm_m2": 17.5}, "structure": {"cell": {"a": 4.065, "c": 9.823}, "sites": [["Y", "2g", 0, 0.5, 0.2461], ["Ni", "1a", 0, 0, 0], ["Ni", "1b", 0.5, 0.5, 0], ["Ni", "2g", 0, 0.5, 0.6438], ["Au", "1c", 0.5, 0.5, 0.5], ["Ge", "1d", 0, 0, 0.5], ["Ge", "2g", 0, 0.5, 0.8761]], "relaxed_in": "r²SCAN", "starting_structure": "a calculated one from the Alexandria database"}, "ground_state": {"method": "r²SCAN", "program": "dft", "energy_above_hull_meV_per_atom": 79, "magnetic_order": "none"}, "notes_on_the_results": {"notes": ["The plasma frequency is 4.84 eV in the ab plane and 3.70 along c, with a root mean square of 4.49. On their own k-mesh, these sums have 0.66 states per eV and atom at the Fermi level.", "The resistivity times λ is 9.34 × 10⁻¹⁶ Ω m² in the ab plane and 17.5 along c, with a harmonic mean of 11.1."]}, "run_times": {"this_property": ["r²SCAN single point with band energies (10 atoms, 294 k-points, bands at 56 k-points): 45 s on 4 vCPUs (Intel Xeon).", "r²SCAN single point with band energies, 6 runs (10 atoms, 294 k-points): from 22 s (bands at 320 k-points) to 72 s (bands at 780 k-points) on 16 vCPUs, summing to 3.9 min.", "BoltzTraP2, band interpolation and Boltzmann transport, 4 runs (10 atoms, 8 bands): from 6 s (135 irreducible k-points) to 10 s (780 irreducible k-points) on 4 vCPUs (AMD EPYC), summing to 29 s.", "Together these used 67 vCPU-minutes."]}}